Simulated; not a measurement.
{"formula": "ScNb2Pd9", "space_group": "P4/mmm", "property": "electric field gradients and quadrupole couplings", "method": {"name": "r²SCAN", "program": "our DFT code", "known_error": "In our tests on 74 crystals, none a known magnet or with a U, 83 quadrupole couplings lay typically 10% from the measured ones, but small ones can be far off, and in four salts with nearly degenerate d orbitals Fe's Mössbauer splittings were mostly 1.6 to 3 times too large."}, "notes": ["The gradients are for atoms at rest. Vzz is the tensor's principal value of largest size. A coupling is the size of eQVzz/h, for the isotope's tabulated quadrupole moment Q (Stone, IAEA, INDC(NDS)-0833, 2021). A site's number counts its element's sites in the structure's order.", "The gradients are those of the magnetic state, whose order, uneven filling of the orbitals or slight distortion can give a site a gradient or an asymmetry that the structure's symmetry forbids. Where it makes a site's atoms differ, the largest is given. An NQR line leaves out the hyperfine field of that order, which would split it."], "caution": "Some of these results are doubtful; see the notes after them.", "structure": {"cell": {"a": 3.943, "c": 11.908}, "sites": [["Sc", "1a", 0, 0, 0], ["Nb", "2g", 0, 0, 0.3308], ["Pd", "1c", 0.5, 0.5, 0], ["Pd", "2e", 0, 0.5, 0.5], ["Pd", "2h", 0.5, 0.5, 0.3361], ["Pd", "4i", 0, 0.5, 0.1713]], "relaxed_in": "r²SCAN", "starting_structure": "a calculated one from the Alexandria database"}, "values": {"sites": {"Sc": {"Vzz_1e21_V_per_m2": 0.05, "asymmetry": 0.0, "isotope": "45Sc", "quadrupole_coupling_size_MHz": 0.262, "highest_NQR_line_MHz": 0.056}, "Nb": {"Vzz_1e21_V_per_m2": 1.27, "asymmetry": 0.0, "Vzz_axis": "along c", "isotope": "93Nb", "quadrupole_coupling_size_MHz": 9.83, "highest_NQR_line_MHz": 1.64}, "Pd1": {"Vzz_1e21_V_per_m2": -9.24, "asymmetry": 0.0, "isotope": "105Pd", "quadrupole_coupling_size_MHz": 148, "highest_NQR_line_MHz": 44.3}, "Pd2": {"Vzz_1e21_V_per_m2": -7.07, "asymmetry": 0.12, "isotope": "105Pd", "quadrupole_coupling_size_MHz": 113, "highest_NQR_line_MHz": 33.8}, "Pd3": {"Vzz_1e21_V_per_m2": -6.68, "asymmetry": 0.0, "isotope": "105Pd", "quadrupole_coupling_size_MHz": 107, "highest_NQR_line_MHz": 32.0}, "Pd4": {"Vzz_1e21_V_per_m2": -8.68, "asymmetry": 0.06, "isotope": "105Pd", "quadrupole_coupling_size_MHz": 138, "highest_NQR_line_MHz": 41.5}}}, "ground_state": {"method": "r²SCAN", "program": "our DFT code", "energy_above_hull_meV_per_atom": 60, "magnetic_order": "ferromagnetic", "kind_of_order_is_decided_in_this_method": false}, "notes_on_the_results": {"notes": ["By Löwdin's projections, Nb's d orbitals hold 4.07 electrons, and dxy + dx²−y² − (dxz + dyz)/2 − dz² is +0.05, with z along the axis of Vzz. These counts move charge from anions to cations, so they compare only between sites with like neighbours, and to about 0.03 electron. A positive imbalance makes Vzz more positive, but uneven p orbitals, which aren't counted, often outweigh it.", "The gradient at Pd1, Pd2, Pd3 and Pd4 is what is left of large parts that cancel. In our repeats of gradients over 0.3 × 10²¹ V/m² that passed our other checks, our DFT code's and VASP's sizes differed by over a quarter at 3 of 36 sites of Pd and 12 of 55 of Pt.", "At Sc, Pd1, Pd2, Pd3 and Pd4, a coarser mesh of k-points may change the gradient by up to a quarter, or by 0.04 × 10²¹ V/m² where it is small.", "The remaining notes are on the crystal's structure and ground state.", "The magnetic order is undecided, since the lowest states are too close to rank with confidence. DFT often gives a metal weak moments that the real one lacks, so this one's may not be real."]}, "run_times": {"this_property": ["Our DFT code, r²SCAN single point with electric field gradients, 2 runs (12 atoms, spin-polarised): 47 s (486 k-points) and 77 s (1,014 k-points) on 16 vCPUs (Intel Xeon).", "Our DFT code, r²SCAN single point (12 atoms, 648 k-points, spin-polarised): 53 s on 16 vCPUs (Intel Xeon).", "Together these used 47 vCPU-minutes."]}}